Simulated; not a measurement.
{"formula": "Pd2TiSn", "space_group": "Fm-3m", "property": "relaxed structure and ground state", "method": {"name": "r²SCAN", "program": "ABINIT 10.8.3", "in_general": "The crystal is relaxed with density functional theory in ABINIT, a plane-wave PAW code, using r²SCAN, a meta-GGA functional, with spin. DFT starts from a learned potential's guess (PET-MAD or PET-OMat) where that lies near the starting structure, and from the starting structure too where the guess goes far. A few collinear magnetic orders are tried wherever a moment survives, and the relaxation keeps the starting symmetry unless such an order lowers it. All this is at 0 K, for perfectly ordered crystals, without zero-point energy, spin–orbit coupling, a Hubbard U or long-range dispersion forces. ABINIT's PAW files are the JTH set, which was made with PBE.", "caveats": ["Grey tin, the reference for Sn, really lies about 0.02 eV per atom below white tin, the metal (Mehl et al., arXiv:2010.07168), and r²SCAN makes that 0.13. So a metal's formation energy can be about 0.1 eV too high for each Sn atom, as our fit to measured intermetallics also finds, with a wide scatter. That changes its energy above competing phases only as far as elemental Sn is one of those competing phases."]}, "notes": ["Grey tin, the reference for Sn, really lies about 0.02 eV per atom below white tin, the metal (Mehl et al., arXiv:2010.07168), and r²SCAN makes that 0.13. So a metal's formation energy can be about 0.1 eV too high for each Sn atom, as our fit to measured intermetallics also finds, with a wide scatter. That changes its energy above competing phases only as far as elemental Sn is one of those competing phases."], "structure": {"cell": {"a": 6.43}, "sites": [["Pd", "8c", 0.25, 0.25, 0.25], ["Ti", "4a", 0, 0, 0], ["Sn", "4b", 0.5, 0.5, 0.5]], "relaxed_in": "r²SCAN", "starting_structure": "a calculated one from the Materials Cloud three-dimensional crystals database, as copied in the data set Massive Atomic Diversity", "before_relaxation": {"space_group": "Fm-3m", "cell": {"a": 6.374}, "sites": [["Pd", "8c", 0.25, 0.25, 0.25], ["Ti", "4a", 0, 0, 0], ["Sn", "4b", 0.5, 0.5, 0.5]]}}, "values": {"volume_Å3_per_atom": 16.62, "density_g_per_cm3": 9.48, "formation_energy_eV_per_atom": -0.6, "band_gap_eV": 0.0, "magnetic_order": "none"}, "notes_on_the_results": {"notes": ["Relaxed Pd₂TiSn: space group Fm-3m, 4 atoms in the primitive cell, 16.62 Å³ per atom, 9.48 g/cm³", "Neighbours: Pd has 4 Ti at 2.78 Å, 4 Sn at 2.78 Å and 6 Pd at 3.22 Å. Ti has 8 Pd at 2.78 Å and 6 Sn at 3.22 Å. Sn has 8 Pd at 2.78 Å and 6 Ti at 3.22 Å.", "Formation energy: −0.600 eV per atom, from fcc Pd (space group Fm-3m, ferromagnetic in r²SCAN, unlike the real metal; the moments lower it by about 10 meV per atom), ω-Ti (space group P6/mmm, lower in r²SCAN than its usual form) and grey Sn (space group Fd-3m).", "Magnetism: no moments. No lower state came from starting with parallel spins.", "Band gap (r²SCAN): none, so it is a metal. The density of states at the Fermi level, averaged over about 0.1 eV, is 0.58 per eV per atom."]}, "run_times": {"this_calculation": ["ABINIT, r²SCAN single point, 3 runs (4 atoms, light settings): from 34 s (7×7×7 k-mesh) to 2.0 min (7×7×7 k-mesh, spin-polarised) on 16 vCPUs (Intel Xeon), summing to 3.7 min.", "The learned potential PET-OMat, finite-difference Hessian to precondition DFT's relaxation, 2 runs (4 atoms): 9 to 12 s each on 4 vCPUs.", "ABINIT, r²SCAN relaxation, 2 runs (4 atoms, 2 steps): 87 s (7×7×7 k-mesh) and 2.3 min (12×12×12 k-mesh) on 16 vCPUs (Intel Xeon).", "ABINIT, r²SCAN single point with band energies (4 atoms, 9×9×9 k-mesh, bands at 72 k-points): 1.9 min on 16 vCPUs (Intel Xeon).", "Together these used 2.5 vCPU-hours."]}}